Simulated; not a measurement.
{"formula": "Rb2LiVO4", "space_group": "Cmc2_1", "property": "relaxed structure and formation energy", "method": {"name": "r²SCAN", "program": "dft", "known_error": "On oxides and halides in our tests, it missed measured formation enthalpies by 0.07 eV per atom and volumes by 1% on average. Its competing phases and elements may have used one too. Put on one zero, their energies agreed within 0.13 meV per atom in nine of ten, but about one magnetic run in fifty ended in another state."}, "notes": ["A learned potential took the relaxation's first steps, and DFT finished it. No distortion of lower symmetry was looked for, except any that an order of spins or orbitals brings, so the crystal may be unstable against one.", "The hull is built from a list of measured and predicted phases of these elements, in the same method. Most of those were relaxed by a learned potential and then loosely by DFT, which in a few left the potential's cell as it was.", "In our tests the cohesive energies of 22 transition metals missed by 0.4 eV per atom on average, and a compound carries its elements' errors in proportion.", "A label such as Rb1 counts that element's sites, in the structure's order.", "The formation energy is relative to bcc Rb, bcc Li, bcc V and O₂ molecules.", "Our list of phases has no other structure of this formula, so none was compared.", "In a chromate or an alkali metal's vanadate, the gap in r²SCAN can be too wide, as four were by 15 to 23% in our tests."], "values": {"formation_energy_eV_per_atom": -2.439, "energy_above_hull_meV_per_atom": 0, "cohesive_energy_eV_per_atom": 4.83, "band_gap_eV": 4.39, "gap_is_direct": false, "least_direct_gap_eV": 4.44, "density_g_per_cm3": 3.61, "volume_Å3_per_atom": 16.85, "magnetic_order": "none", "dimensions_of_bonding": 3, "is_polar": true, "nearest_neighbours_Å": {"V–O": 1.71, "Li–O": 1.88, "Rb–O": 2.86}, "neighbours": {"Rb1": "8 O at 2.88 to 3.25 Å and 1 Li at 3.14 Å", "Rb2": "10 O (6 at 2.86 to 3.02 and 4 at 3.51 to 3.54 Å), 1 Li at 3.16 Å and 1 V at 3.49 Å", "Li": "4 O (2 at 1.88, 1 at 2.01 and 1 at 2.03 Å) [LiO₄, with angles of 84, 109, 112 and 118°]", "V": "4 O (3 at 1.71 and 1 at 1.72 Å) [VO₄ tetrahedron, angles 104 to 112°]", "O1 and O2": "1 V at 1.71 to 1.72 Å, 1 Li at 2.01 to 2.03 Å and 4 Rb at 2.86 to 3.05 Å", "O3": "1 V at 1.71 Å, 1 Li at 1.88 Å and 5 Rb at 3.01 to 3.54 Å"}, "shortest_distances_of_other_pairs_Å": {"Li–V": 2.55, "Rb–Rb": 3.69}, "lowest_mixture_of_other_formulas": [{"formula": "Rb3VO4", "space_group": "Pnma", "share_of_atoms": 0.667, "formation_energy_eV_per_atom": -2.35, "structure_is_from": "Alexandria"}, {"formula": "Li3VO4", "space_group": "Pmn2_1", "share_of_atoms": 0.333, "formation_energy_eV_per_atom": -2.554, "structure_is_from": "the Materials Project"}], "energy_above_that_mixture_meV_per_atom": -21}, "measured": ["Measured at an unlisted temperature: a = 5.879 Å, b = 11.701 Å and c = 7.933 Å (Hoppe and Kissel, Zeitschrift für anorganische und allgemeine Chemie 571, 113, 1989; COD 1536669). The relaxed volume is 1.2% smaller. In the measured cell, the relaxed fractional coordinates put every atom within 0.03 Å of its measured place.", "The measured optical gap is 3.8 eV, at an unstated temperature, by diffuse reflectance, on a polycrystalline sample, taken here to be of the form with space group Cmc2_1 (Han et al., Scientific Reports, 2017).", "Measured: volume 17.05 Å³/atom (diffraction)."], "structure": {"cell": {"a": 5.859, "b": 11.684, "c": 7.878}, "sites": [["Rb", "4a", 0, 0.062, 0], ["Rb", "4a", 0, 0.3952, 0.1402], ["Li", "4a", 0, 0.2012, 0.4188], ["V", "4a", 0, 0.3091, 0.7008], ["O", "4a", 0, 0.1638, 0.6674], ["O", "4a", 0, 0.3656, 0.5002], ["O", "8b", 0.2385, 0.3535, 0.8074]], "relaxed_in": "r²SCAN", "before_relaxation": {"source": "a measured one from the Crystallography Open Database", "space_group": "Cmc2_1", "cell": {"a": 5.879, "b": 11.701, "c": 7.933}, "sites": [["Rb", "4a", 0, 0.0617, 0], ["Rb", "4a", 0, 0.395, 0.1444], ["Li", "4a", 0, 0.1989, 0.4216], ["V", "4a", 0, 0.3095, 0.7038], ["O", "4a", 0, 0.165, 0.6696], ["O", "4a", 0, 0.366, 0.5045], ["O", "8b", 0.2361, 0.3552, 0.8115]]}}, "notes_on_the_results": {"notes": ["Through its 4 O, Li shares an edge with 1 V, and corners with 2 V. Through its 4 O, V shares an edge with 1 Li, and corners with 2 Li. That count leaves out Rb.", "The relaxed crystal is itself among the listed phases, one from the Materials Project, and the Materials Project or the COD lists a sample in its space group.", "No moments survive from a start with parallel spins.", "The band gap is indirect, from the zone-boundary point k = (0, 1, 0) to the zone-boundary point k = (0.5, 0.5, 0). The least direct gap lies at the zone-boundary point k = (0, 1, 0). Here k is in the reciprocal axes of the conventional cell."]}, "run_times": {"relaxation_and_ground_state": ["r²SCAN single point, 2 runs (16 atoms): 21 s (160 k-points) and 22 s (45 k-points, spin-polarised) on 4 vCPUs (AMD EPYC).", "r²SCAN relaxation (16 atoms, 45 k-points, 6 steps): 23 s on 4 vCPUs (AMD EPYC).", "r²SCAN single point with band energies (16 atoms, 45 k-points, bands at 68 k-points): 11 s on 16 vCPUs (AMD EPYC).", "r²SCAN single point with band energies (16 atoms, 45 k-points, bands at 16 k-points): 17 s on 4 vCPUs (AMD EPYC).", "Together these used 8.5 vCPU-minutes."]}}